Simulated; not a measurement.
{"formula": "ZrGeO4", "space_group": "I4_1/a", "property": "dielectric response", "method": {"name": "r²SCAN perturbation theory, at 0 K", "program": "dft", "known_error": "In our tests against measurements, in r²SCAN, electronic permittivities under 5, in transition metals' compounds, were typically 10% off (4 crystals), and static ones under 20 were 4% off (85, mostly measured at room temperature)."}, "notes": ["The indices and the reflectance, at normal incidence, hold well below the gap and above the vibrations, and the polarisability is by Clausius and Mossotti's relation. A single permittivity is a mean over directions, and the single index and the reflectance follow from the mean electronic permittivity. The principal indices are listed lowest first, and the birefringence is their spread.", "Tensors have x along a and y in the plane of a and b, and a Born tensor is that of the atom at its site's listed position, with a row for each direction of the field.", "The listed frequencies are harmonic, at Γ and transverse, with each degenerate set given once. Stability away from Γ wasn't calculated.", "The remaining notes are on the crystal's structure and ground state.", "The gap in r²SCAN is typically 20 to 30% too narrow, by our tests."], "structure": {"origin_choice": 2, "cell": {"a": 4.873, "c": 10.594}, "sites": [["Zr", "4a", 0, 0.25, 0.125], ["Ge", "4b", 0, 0.25, 0.625], ["O", "16f", 0.1721, 0.0165, 0.2934]], "relaxed_in": "r²SCAN", "starting_structure": "a measured one from the Crystallography Open Database"}, "values": {"static_permittivity": 17.1, "electronic_permittivity": 4.53, "ionic_permittivity": 12.6, "refractive_index": 2.13, "principal_refractive_indices": [2.09, 2.148, 2.148], "birefringence": 0.058, "reflectance_below_the_gap": 0.13, "electronic_polarisability_Å3_per_formula_unit": 8.12, "static_permittivity_tensor": [[18.4, 0, 0], [0, 18.4, 0], [0, 0, 14.6]], "electronic_permittivity_tensor": [[4.62, 0, 0], [0, 4.62, 0], [0, 0, 4.37]], "born_charges_e": [{"site": "Zr", "mean": 5.23, "tensor": [[5.25, -0.06, 0], [0.06, 5.25, 0], [0, 0, 5.19]]}, {"site": "Ge", "mean": 3.98, "tensor": [[4.23, 0.02, 0], [-0.02, 4.23, 0], [0, 0, 3.49]]}, {"site": "O", "mean": -2.3, "tensor": [[-2.38, -0.55, -0.41], [-0.57, -2.36, 0.34], [-0.25, 0.33, -2.17]]}], "infrared_active_frequencies_cm-1": [190, 207, 287, 291, 428, 514, 686, 689], "permittivity_that_each_adds": [0.02, 5.53, 2.59, 0.96, 1.82, 0.72, 0.91, 0.07], "other_optical_frequencies_cm-1": [169, 177, 251, 291, 298, 345, 374, 378, 401, 484, 557, 621, 716, 763, 772, 794], "highest_polar_longitudinal_frequency_cm-1": 832}, "measured": ["The measured highest Raman-active phonon that isn't an LO mode is 802 cm⁻¹, by Raman spectroscopy (quoted by Shwetha et al., The Journal of Physical Chemistry C, 2014).", "A measured frequency includes anharmonicity, which a harmonic one leaves out, and a mode that the measurement doesn't see can lie higher."], "ground_state": {"method": "r²SCAN", "program": "dft", "energy_above_hull_meV_per_atom": 0, "magnetic_order": "none"}, "notes_on_the_results": {"notes": ["Of the 12.6 that the ions add to the mean permittivity, 5.53 comes from the vibration at 207 cm⁻¹ (kinetic energy 87% O), 2.59 from that at 287 cm⁻¹ (72% O and 28% Zr) and 1.82 from that at 428 cm⁻¹ (85% O). The polar vibrations' mean frequency, weighted by what each adds and taken over inverse squares, is 260 cm⁻¹.", "The lowest optical vibration's kinetic energy is 61% Ge and 29% Zr, and the highest one's 100% O.", "The structure's symmetry forbids piezoelectricity."]}, "run_times": {"this_property": ["r²SCAN DFPT Γ-point phonons, permittivity and Born charges with their ground state (12 atoms, 75 k-points, 144-point k-mesh for the field's response in a reduced basis): 1.7 min on 16 vCPUs (AMD EPYC)."]}}